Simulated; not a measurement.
{"formula": "BiVO4", "space_group": "I4_1/amd", "property": "the elastic constants, and the bulk, shear and Young's moduli, in a hybrid", "method": {"name": "small strains in a hybrid, starting from the crystal as relaxed in PBE0", "program": "dft", "run_in": "PBE0", "as_run": ["The DFT code strained the relaxed crystal in PBE0. Its stresses are corrected for a coarse k-mesh by runs of r²SCAN."], "by_quantity": ["bulk modulus: PBE0, Hill's mean"], "in_general": "The crystal is strained slightly along each independent direction, in the hybrid that relaxed it and its own magnetic order. Each cell's atoms are relaxed on a coarse k-mesh, and r²SCAN's change of stress on a fine one corrects for that, except in a magnetic or correlated insulator, or where a strain nearly closes r²SCAN's gap. The moduli are Hill's means at 0 K. The DFT code relaxes the crystal and each strained cell's atoms, and gives the stresses. Our own scripts combine them and fit the constants."}, "notes": ["The DFT code strained the relaxed crystal in PBE0. Its stresses are corrected for a coarse k-mesh by runs of r²SCAN."], "caution": "Some of these results are doubtful; see the notes after them.", "values": {"bulk_modulus_in_GPa": 123, "shear_modulus_in_GPa": 39, "Young's_modulus_in_GPa": 106}, "structure": {"origin_choice": 2, "cell": {"a": 7.31, "c": 6.41}, "sites": [["Bi", "4a", 0, 0.75, 0.125], ["V", "4b", 0, 0.25, 0.375], ["O", "16h", 0, 0.0703, 0.2065]], "relaxed_in": "PBE0", "starting_structure": "a measured one from the Crystallography Open Database"}, "notes_on_the_results": {"notes": ["Elastic constants in GPa (atoms relaxed under strains of about 1%, x along a and y in the plane of a and b): C₁₁ = 194, C₁₂ = 48.9, C₁₃ = 92.3, C₃₃ = 298, C₄₄ = 39.4, C₆₆ = 11.3.", "A polycrystal, by Hill's mean: bulk modulus 123 GPa, shear modulus 39.1 GPa, Young's modulus 106 GPa, Poisson's ratio 0.36. The crystal is so anisotropic that the mean is only a rough guide, since Reuss's and Voigt's bounds put the shear modulus between 29.9 and 48.3 GPa.", "Held at PBE0's lattice and not its own, and with its atoms relaxed, r²SCAN gives a bulk modulus of 126 GPa and a shear modulus of 37.9 GPa."]}, "run_times": {"this_calculation": ["r²SCAN relaxation in a fixed cell for the elastic constants (12 atoms, 5×5×5 k-mesh, 4 steps): 13 s on 4 vCPUs (AMD EPYC).", "r²SCAN relaxation in a fixed cell for the elastic constants, 4 runs (12 atoms, 5×5×5 k-mesh): from 8 s (4 steps) to 18 s (7 steps) on 16 vCPUs, summing to 54 s.", "PBE0 relaxation in a fixed cell for the elastic constants, 4 runs (12 atoms, 3×3×3 k-mesh): from 13 s (2 steps) to 42 s (6 steps) on 16 vCPUs, summing to 1.8 min.", "r²SCAN single point for the elastic constants, 8 runs (12 atoms): from 4 s (3×3×3 k-mesh) to 7 s (5×5×5 k-mesh) on 4 vCPUs, summing to 42 s.", "Together these used 46 vCPU-minutes."]}}